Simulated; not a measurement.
{"formula": "Ca2ZrMoO6", "space_group": "P2_1/c", "property": "altermagnetism and spin splitting", "method": {"name": "r²SCAN+U (U = 2.7 eV on Mo)", "program": "dft", "known_error": "Its classing of a given order agreed with a second analysis for all 137 antiferromagnets in our tests, so it is as sure as the calculated order and structure."}, "notes": ["These values belong to the calculated collinear order, which may well not be the real one, and another order would have others.", "The remaining notes are on the crystal's structure and ground state.", "The gap in r²SCAN+U may be too narrow, but a U on Mo or W can also open a gap in a crystal that is really a metal.", "r²SCAN+U can choose the wrong magnetic order, or give one to a crystal that really has none."], "values": {"is_altermagnet": false, "largest_spin_moment_within_a_sphere_μB": 1.1, "best_other_order_less_best_altermagnet_meV_per_magnetic_atom": -9.6}, "structure": {"cell": {"a": 5.543, "b": 5.713, "c": 9.645, "beta": 125.28}, "sites": [["Ca", "4e", 0.2656, 0.0519, 0.7492], ["Zr", "2a", 0, 0, 0], ["Mo", "2d", 0.5, 0, 0.5], ["O", "4e", 0.1532, 0.0353, 0.2554], ["O", "4e", 0.2559, 0.7053, 0.0567], ["O", "4e", 0.3588, 0.2095, 0.0538]], "relaxed_in": "r²SCAN+U (U = 2.7 eV on Mo)", "starting_structure": "a calculated one from the Alexandria database"}, "ground_state": {"method": "r²SCAN+U", "program": "dft", "energy_above_hull_meV_per_atom": 8, "magnetic_order": "antiferromagnetic"}, "notes_on_the_results": {"notes": ["In the calculated order, spins are opposed in all of the Mo–Mo pairs at 5.54 Å and in half at 5.60 Å. The real crystal's pattern can be another.", "It isn't an altermagnet, since a translation takes one spin's atoms to the other's, which makes the two spins' bands the same at every k-point. Of the orders that were searched, the best altermagnet lies 9.6 meV per Mo higher. That compares the best order of each sort on the structure and k-points of the search's rougher runs, and so leaves out what each gains by relaxing."]}}